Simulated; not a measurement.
{"formula": "Sc2MgPd4Al", "space_group": "R-3m", "property": "plasma frequency and Fermi velocity", "method": {"name": "r²SCAN", "program": "The DFT code and BoltzTraP2 26.3.1", "known_error": "In our tests on 28 metals, its plasma frequencies missed the measured ones by 13% in the median and were mostly too high, most of all in the magnets Fe and FeSn, at 1.7 and 2.6 times the measured."}, "notes": ["BoltzTraP2 interpolated the bands from 396 irreducible k-points. The sums over the Fermi surface are at 300 K, without spin–orbit coupling. The plasma frequency is Drude's, unscreened. All electrons are taken to have one mean free path λ, which isn't calculated. Correlations that make electrons heavier are left out."], "structure": {"cell": {"a": 4.525, "c": 22.181}, "sites": [["Sc", "6c", 0, 0, 0.2495], ["Mg", "3a", 0, 0, 0], ["Pd", "6c", 0, 0, 0.1277], ["Pd", "6c", 0, 0, 0.378], ["Al", "3b", 0, 0, 0.5]], "relaxed_in": "r²SCAN", "starting_structure": "a calculated one from the Alexandria database"}, "values": {"plasma_frequency_eV": 5.75, "rms_fermi_velocity_1e5_m_per_s": 6.39, "resistivity_times_mean_free_path_1e-16_ohm_m2": 9.84, "lowest_plasma_frequency_eV": 5.74, "highest_plasma_frequency_eV": 5.76, "resistivity_times_mean_free_path_along_best_axis_1e-16_ohm_m2": 9.79, "resistivity_times_mean_free_path_along_worst_axis_1e-16_ohm_m2": 9.95}, "ground_state": {"method": "r²SCAN", "program": "dft", "energy_above_hull_meV_per_atom": 0, "magnetic_order": "none"}, "notes_on_the_results": {"notes": ["The plasma frequency is 5.76 eV in the ab plane and 5.74 along c, with a root mean square of 5.75. On their own k-mesh, these sums have 0.51 states per eV and atom at the Fermi level.", "The resistivity times λ is 9.79 × 10⁻¹⁶ Ω m² in the ab plane and 9.95 along c, with a harmonic mean of 9.84."]}, "run_times": {"this_property": ["r²SCAN single point with band energies, 2 runs (8 atoms, 392 k-points): 15 s (bands at 58 k-points) and 18 s (bands at 169 k-points) on 4 vCPUs (AMD EPYC).", "r²SCAN single point with band energies, 3 runs (8 atoms, 392 k-points): from 12 s (bands at 396 k-points) to 14 s (bands at 320 k-points) on 16 vCPUs (AMD EPYC), summing to 40 s.", "BoltzTraP2, band interpolation and Boltzmann transport, 3 runs (8 atoms): from 8 s (4 bands, 58 irreducible k-points) to 9 s (5 bands, 396 irreducible k-points) on 4 vCPUs (AMD EPYC), summing to 25 s.", "Together these used 15 vCPU-minutes."]}}